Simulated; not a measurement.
{"formula": "Hf4Zr2In3N3", "space_group": "C2/c", "property": "Bader charges", "method": {"name": "r²SCAN, with Bader's analysis of the density", "program": "our DFT code", "known_error": "In our tests on over 100 crystals, our DFT code's and VASP's mean charges of an element differed by 0.01 e in the median, and by about 0.3 e at most, in perchlorates, where our DFT code's match a calculation with all the electrons."}, "notes": ["A Bader charge is not an oxidation state: in a salt it's usually smaller, and in an alloy it also counts how the atoms share the space.", "Our own script averages the atoms' charges, and gives any maximum of the density on a bond between two like atoms of a non-metal or metalloid to those atoms.", "Electrons between the atoms, as in an electride, count as an atom's unless the density has a maximum there.", "The values leave out spin–orbit coupling."], "structure": {"cell": {"a": 9.76, "b": 5.634, "c": 15.176, "beta": 102.39}, "sites": [["Hf", "8f", 0.1111, 0.0856, 0.0834], ["Hf", "8f", 0.2233, 0.082, 0.4166], ["Zr", "8f", 0.0535, 0.4177, 0.9139], ["In", "4e", 0, 0.9231, 0.25], ["In", "8f", 0.1702, 0.4134, 0.2507], ["N", "4c", 0.25, 0.25, 0], ["N", "8f", 0.0855, 0.2438, 0.5]], "relaxed_in": "r²SCAN", "starting_structure": "a calculated one from the Open Quantum Materials Database"}, "values": {"mean_charges_e": {"Hf": 1.48, "Zr": 1.44, "In": -0.93, "N": -2.01}, "mean_basin_volumes_Å3": {"Hf": 14.8, "Zr": 14.8, "In": 26.2, "N": 12.2}}, "ground_state": {"method": "r²SCAN", "program": "our DFT code", "energy_above_hull_meV_per_atom": 0, "magnetic_order": "none"}, "run_times": {"this_property": ["Our DFT code, r²SCAN single point with Bader charges (24 atoms, 225 k-points): 50 s on 16 vCPUs (Intel Xeon)."]}}